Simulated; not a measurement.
{"formula": "Ti2Ni5Ir", "space_group": "Pbam", "property": "relaxed structure and formation energy", "method": {"name": "r²SCAN", "program": "dft", "known_error": "On magnetic metals in our tests, it missed measured formation enthalpies by 0.08 eV per atom and volumes by 2% on average. Its competing phases and elements may have used any of our builds. Put on one zero, their energies agreed within 0.13 meV per atom in nine of ten, but about one magnetic run in fifty ended in another state."}, "notes": ["A learned potential took the relaxation's first steps, and DFT finished it. No distortion of lower symmetry was looked for, except any that an order of spins or orbitals brings, so the crystal may be unstable against one.", "The values with spin–orbit coupling rest on a further run, with no atom moved and the spins started along c. All the others leave it out.", "The hull is built from a list of measured and predicted phases of these elements, in the same method. Most of those were relaxed by a learned potential and then loosely by DFT, which in a few left the potential's cell as it was.", "In our tests the cohesive energies of 22 transition metals missed by 0.4 eV per atom on average, and a compound carries its elements' errors in proportion.", "The states at the Fermi level are averaged over about 0.1 eV.", "A label such as Ni1 counts that element's sites, in the structure's order.", "The formation energy is relative to ω-Ti (lower in r²SCAN than its usual form), ferromagnetic fcc Ni and fcc Ir.", "Our list of phases has no other structure of this formula, so none was compared."], "caution": "Some of these results are doubtful; see the notes after them.", "structure": {"cell": {"a": 5.153, "b": 10.286, "c": 3.604}, "sites": [["Ti", "4g", 0.2499, 0.3734, 0], ["Ni", "2b", 0, 0, 0.5], ["Ni", "4g", 0.2412, 0.1286, 0], ["Ni", "4h", 0.0077, 0.752, 0.5], ["Ir", "2d", 0, 0.5, 0.5]], "relaxed_in": "r²SCAN", "before_relaxation": {"source": "a calculated one from the Alexandria database", "space_group": "Pbam", "cell": {"a": 5.2, "b": 10.384, "c": 3.643}, "sites": [["Ti", "4g", 0.2496, 0.3736, 0], ["Ni", "2b", 0, 0, 0.5], ["Ni", "4g", 0.2418, 0.1283, 0], ["Ni", "4h", 0.0071, 0.752, 0.5], ["Ir", "2d", 0, 0.5, 0.5]]}}, "values": {"formation_energy_eV_per_atom": -0.521, "energy_above_hull_meV_per_atom": 6, "cohesive_energy_eV_per_atom": 5.49, "band_gap_eV": 0.0, "states_at_fermi_level_per_eV_per_atom": 0.54, "unenhanced_sommerfeld_coefficient_mJ_per_K2_per_mol_of_atoms": 1.27, "density_g_per_cm3": 10.11, "volume_Å3_per_atom": 11.94, "magnetic_order": "ferromagnetic", "kind_of_order_is_decided_in_this_method": false, "net_moment_μB_per_formula_unit": 0.42, "formation_energy_with_spin_orbit_eV_per_atom": -0.519, "band_gap_with_spin_orbit_eV": 0.0, "states_at_fermi_level_with_spin_orbit_per_eV_per_atom": 0.55, "dimensions_of_bonding": 3, "is_polar": false, "nearest_neighbours_Å": {"Ti–Ni": 2.52, "Ni–Ni": 2.53, "Ti–Ir": 2.57}, "neighbours": {"Ti": "10 Ni at 2.52 to 2.62 Å and 2 Ir at 2.57 Å [cuboctahedron]", "Ni1": "6 Ni (2 at 2.55 and 4 at 2.56 Å), 4 Ti at 2.57 Å and 2 Ir at 2.58 Å [cuboctahedron]", "Ni2": "4 Ti (1 at 2.52, 1 at 2.53 and 2 at 2.62 Å), 6 Ni (2 at 2.53 and 4 at 2.56 Å) and 2 Ir at 2.60 Å [cuboctahedron]", "Ni3": "4 Ti (2 at 2.52 and 2 at 2.58 Å), 7 Ni at 2.53 to 2.58 Å and 1 Ir at 2.59 Å [cuboctahedron]", "Ir": "4 Ti at 2.57 Å and 8 Ni (2 at 2.58, 2 at 2.59 and 4 at 2.60 Å) [cuboctahedron]"}, "shortest_distances_of_other_pairs_Å": {"Ti–Ti": 3.6, "Ir–Ir": 3.6}, "lowest_mixture_of_other_formulas": [{"formula": "TiNi3", "space_group": "P6_3/mmc", "share_of_atoms": 0.5, "formation_energy_eV_per_atom": -0.465, "structure_is_from": "the Materials Project"}, {"formula": "TiNi2Ir", "space_group": "P4/mmm", "share_of_atoms": 0.5, "formation_energy_eV_per_atom": -0.587, "structure_is_from": "Alexandria"}], "energy_above_that_mixture_meV_per_atom": 6}, "notes_on_the_results": {"notes": ["The relaxed crystal is itself among the listed phases, one from Alexandria.", "The magnetic order is undecided, since no order with opposed spins was tried. DFT often gives a metal weak moments that the real one lacks, so this one's may not be real."]}, "run_times": {"relaxation_and_ground_state": ["The learned potential PET-OMat, first guess at the structure, which DFT may not use (16 atoms): 6 s on 4 vCPUs (Intel Xeon).", "r²SCAN single point, 2 runs (16 atoms, spin-polarised): 7 s (60 k-points) and 47 s (448 k-points) on 16 vCPUs.", "r²SCAN single point, 4 runs (16 atoms): from 24 s (180 k-points, light settings) to 40 s (180 k-points, spin-polarised, light settings) on 4 vCPUs, summing to 2.0 min.", "r²SCAN relaxation (16 atoms, 210 k-points, spin-polarised, 5 steps): 19 s on 16 vCPUs (AMD EPYC).", "r²SCAN single point with band energies (16 atoms, 448 k-points, bands at 228 k-points, spin-polarised): 4 s on one H100 GPU.", "r²SCAN single point with density of states (16 atoms, 96 k-points, 768-point k-mesh for the density of states, spin-polarised): 17 s on 16 vCPUs (AMD EPYC).", "r²SCAN+SOC single point with density of states (16 atoms, 96 k-points, 768-point k-mesh for the density of states): 1.7 min on 16 vCPUs (AMD EPYC).", "Together these used 59 vCPU-minutes and 4 s of an H100."]}}